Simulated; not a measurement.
{"formula": "Rb2Pb2Se2S", "space_group": "C2/m", "property": "band gap", "method": {"name": "HSE06, without phonons or spin–orbit coupling, but for the values that name the coupling", "program": "dft", "known_error": "In our tests on 56 compounds of Tl, Pb or Bi, HSE06 without spin–orbit coupling missed the measured gap by 0.5 eV on average, and was usually too wide."}, "notes": ["HSE06's band edges were sought on its k-mesh, at points where the ground state's bands lie at or near their edges, and where its own levels pointed to a narrower gap. So a place that symmetry doesn't fix is usually taken from those bands, and is only rough.", "The change that spin–orbit coupling makes to the gap is from HSE06 made self-consistent with it.", "In our tests on 16 gaps under 4 eV, HSE06 with the coupling was 0.2 eV narrower than measured on average, and it can be 1 eV narrower in an ionic crystal.", "Coordinates of k are in the reciprocal axes of the conventional cell."], "values": {"band_gap_eV": 1.5, "gap_type": "indirect", "valence_top_at": "near k = (1, 0.11, 0)", "conduction_bottom_at": "zone-boundary point k = (0, 0, 0.5)", "least_direct_gap_eV": 1.83, "least_direct_gap_at": "near k = (0, 0.11, 0.5)", "band_gap_with_spin_orbit_eV": 1.14, "least_direct_gap_with_spin_orbit_eV": 1.45}, "structure": {"cell": {"a": 15.063, "b": 4.63, "c": 8.047, "beta": 117.14}, "sites": [["Rb", "4i", 0.4622, 0, 0.2485], ["Pb", "4i", 0.2003, 0, 0.2679], ["Se", "4i", 0.1531, 0, 0.5633], ["S", "2a", 0, 0, 0]], "relaxed_in": "r²SCAN+rVV10", "starting_structure": "a calculated one from the Alexandria database"}, "ground_state": {"method": "r²SCAN+rVV10", "program": "dft", "energy_above_hull_meV_per_atom": 73, "band_gap_eV": 1.1, "band_gap_with_spin_orbit_eV": 0.81, "magnetic_order": "none"}, "run_times": {"this_property": ["HSE06 single point with band energies, 2 runs (7 atoms): 6 s (16 k-points, bands at 3 k-points) and 24 s (72 k-points, bands at 8 k-points) on 16 vCPUs.", "HSE06+SOC single point with band energies (7 atoms, 16 k-points, bands at 3 k-points): 26 s on 16 vCPUs (AMD EPYC).", "Together these used 15 vCPU-minutes."]}}